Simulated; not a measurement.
{"formula": "YbUSi2O7", "space_group": "C2", "property": "magnetic ground state among collinear orders", "method": {"name": "r²SCAN+U (U = 1 eV on uranium)", "program": "dft", "known_error": "On oxides and halides of Ce and uranium we have tested it on only two measured magnets, which are too few to give its error."}, "notes": ["The moments are spins alone, and a site's is that within a sphere whose radius is about 0.4 of its atom's shortest bond.", "The values with spin–orbit coupling rest on a further run, with no atom moved and the spins started along c. All the others leave it out. A small change in an actinide's spin doesn't show that the coupling matters little.", "The polarisation is averaged over about 0.1 eV.", "r²SCAN binds trivalent Yb too weakly, by about 0.6 eV for each Yb atom beyond its usual error, and divalent YbCl₂ by 0.4, in our tests against measurement. It also puts Yb's filled 4f levels too high, which narrows the gap of a compound of divalent Yb or closes it.", "The moments on uranium are the spins alone, without the orbital moment, which opposes the spin and is usually as large or larger. The real moments on uranium, and their order, may be quite different, or they may vanish."], "caution": "Some of these results are doubtful; see the notes after them.", "structure": {"cell": {"a": 7.007, "b": 9.136, "c": 4.75, "beta": 101.46}, "sites": [["Yb", "2a", 0, 0, 0], ["U", "2a", 0, 0.6095, 0], ["Si", "4c", 0.2152, 0.3069, 0.4154], ["O", "2b", 0, 0.3197, 0.5], ["O", "4c", 0.1262, 0.8035, 0.2843], ["O", "4c", 0.2408, 0.4521, 0.2266], ["O", "4c", 0.2305, 0.159, 0.2295]], "relaxed_in": "r²SCAN+U (U = 1 eV on uranium)", "starting_structure": "a calculated one from the Alexandria database"}, "values": {"magnetic_order": "ferromagnetic", "kind_of_order_is_decided_in_this_method": false, "net_moment_μB_per_formula_unit": 2.0, "magnetisation_T": 0.16, "site_moments_μB": {"Yb": -0.44, "U": 2.04}, "spin_polarisation_at_fermi_level_percent": 100, "whole_band_gap_of_the_insulating_spin_eV": 2.21, "with_spin_orbit": {"sizes_of_spin_moments_μB": {"Yb": 0.33, "U": 1.92}, "net_spin_moment_μB_per_formula_unit": 1.99}, "without_it_on_the_same_k_points": {"sizes_of_spin_moments_μB": {"Yb": 0.44, "U": 2.04}, "net_spin_moment_μB_per_formula_unit": 2.0}, "list_of_orders": [{"order": "parallel spins", "energy_meV_per_magnetic_atom": 0}, {"order": "spins opposed in all of the U–U pairs at 4.75 Å, none at 5.76 Å and all of the U–Yb pairs at 3.57 Å", "energy_meV_per_magnetic_atom": 0.2}, {"order": "spins opposed in all of the U–U pairs at 4.75 Å, half at 5.76 Å and all of the U–Yb pairs at 3.57 Å", "energy_meV_per_magnetic_atom": 11.6}]}, "ground_state": {"method": "r²SCAN+U", "program": "dft", "energy_above_hull_meV_per_atom": 1}, "notes_on_the_results": {"notes": ["By their coarse meshes of k-points, the list's energies can be several meV off.", "The magnetic order is undecided, since the lowest states are too close to rank with confidence. One of them has opposed spins and no net moment, and the values are for another. The opposed moments on Yb are too small to count in the order's name, and over 0.5 μB they would make it ferrimagnetic.", "This is the lowest state found from 13 collinear starts. The list's distances and energies, per U, are from rougher runs with fewer k-points, on the structure relaxed from parallel spins. With the full k-points, and relaxed only where that promised a gain, the best other state lies 0.3 meV per U higher. The list leaves out further states, from +12.1 up.", "The electrons with a U may settle in several states, and this is the lowest that a search found in this cell.", "The ground state's Fermi level lies about 0.2 eV below a gap of about 0.8 eV, with 1 hole between them for every 11 atoms. It is a half-metal, with its gap in the minority spin.", "The crystal comes out as a metal with its U, which suits insulators: a U favours moments, and an order of charges or orbitals that would open a gap can be missed."]}}